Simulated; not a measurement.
{"formula": "Er3Au3Sb4", "space_group": "I-43d", "property": "effective masses", "method": {"name": "r²SCAN without spin–orbit coupling or phonons, as the bare bands' conductivity masses, averaged over each edge's carriers at 300 K", "program": "Our DFT code and BoltzTraP2 26.3.1", "known_error": "We have no test with 4f electrons in the core, and in our tests against HSE06 with spin–orbit coupling, r²SCAN's mean masses were 8% off for the electrons of 12 semiconductors and 13% off for the holes of nine, which were mostly too light."}, "notes": ["The distance to the next band is the least at one k-point, among the states within 0.1 eV of the edge.", "Spin–orbit coupling on its heavy atoms can change the masses markedly.", "Real 4f levels, which are left out, can lie within the gap, and then take the place of a band edge.", "Coordinates of k are in the reciprocal axes of the conventional cell.", "The remaining notes are on the crystal's structure and ground state.", "Er is calculated as trivalent, with its 4f electrons held in the core, so their moment and levels are left out. Its PAW file is pslibrary's, regenerated with an added f projector that was set by agreement with VASP.", "With spin–orbit coupling a gap in r²SCAN is usually too narrow, so it needn't be nearer the real one than the gap without.", "The ground state's values with spin–orbit coupling are our DFT code's without it, plus the changes that VASP finds in r²SCAN, since our DFT code can't add it with our PAW files that hold 4f electrons in the core."], "caution": "The crystal's structure or ground state is in some doubt; see the notes after the results.", "structure": {"cell": {"a": 9.832}, "sites": [["Er", "12a", 0.375, 0, 0.25], ["Au", "12b", 0.875, 0, 0.25], ["Sb", "16c", 0.0881, 0.0881, 0.0881]], "relaxed_in": "r²SCAN", "starting_structure": "a calculated one from the Materials Project"}, "values": {"electron_mass_mₑ": 0.29, "electron_density_of_states_mass_mₑ": 0.47, "effective_density_of_conduction_states_at_300_K_per_cm3": 8.2e+18, "conduction_bottom_at": "Γ", "distance_to_the_next_conduction_band_eV": 0.0, "hole_mass_mₑ": 0.93, "hole_density_of_states_mass_mₑ": 4.4, "effective_density_of_valence_states_at_300_K_per_cm3": 2.3e+20, "valence_top_at": "near k = (0.29, 0.29, 0)", "distance_to_the_next_valence_band_eV": 0.0}, "ground_state": {"method": "r²SCAN", "program": "our DFT code", "energy_above_hull_meV_per_atom": 0, "magnetic_order_without_4f_moments": "none"}, "notes_on_the_results": {"notes": ["Two bands meet at the conduction bottom, to within 5 meV.", "The remaining notes are on the crystal's structure and ground state.", "The ground state's band edges weren't searched for again with spin–orbit coupling, so its gap with that may be too wide.", "Without spin–orbit coupling, a narrow gap in r²SCAN of a compound of Sb, Te, Hg or Tl can be too wide as well as too narrow."]}, "run_times": {"this_property": ["Our DFT code, r²SCAN single point with band energies, 2 runs (20 atoms, 4×4×4 k-mesh): 20 s (bands at 1 k-point) and 29 s (bands at 10 k-points) on 4 vCPUs (AMD EPYC).", "Our DFT code, r²SCAN single point with band energies, 6 runs (20 atoms, 4×4×4 k-mesh): from 32 s (bands at 65 k-points) to 3.1 min (bands at 320 k-points) on 16 vCPUs (AMD EPYC), summing to 9.9 min.", "BoltzTraP2, band interpolation and Boltzmann transport (20 atoms, 6 bands, 490 irreducible k-points): 6 s on 4 vCPUs (Intel Xeon).", "Together these used 2.7 vCPU-hours."]}}